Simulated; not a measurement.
{"formula": "Pa2N3F", "space_group": "C2/m", "property": "band gap", "method": {"name": "HSE06, without phonons or spin–orbit coupling, but for the values that name the coupling", "program": "dft", "known_error": "In our three tests on gaps that end in an empty f level, HSE06 without spin–orbit coupling lay 0 to 1.1 eV above the measured optical gap."}, "notes": ["HSE06's band edges were sought on its k-mesh, at points where the ground state's bands lie at or near their edges, and where its own levels pointed to a narrower gap. So a place that symmetry doesn't fix is usually taken from those bands, and is only rough.", "The change that spin–orbit coupling makes to the gap is from HSE06 made self-consistent with it.", "Coordinates of k are in the reciprocal axes of the conventional cell.", "The remaining notes are on the crystal's structure and ground state.", "Few compounds of Pa have been made, so a missing competing phase is likelier than usual."], "values": {"band_gap_eV": 2.95, "gap_type": "indirect", "valence_top_at": "near k = (1, 0.32, 0)", "conduction_bottom_at": "near k = (0, 0.5, 0.5)", "least_direct_gap_eV": 2.98, "least_direct_gap_at": "near k = (1, 0.31, 0)", "band_gap_with_spin_orbit_eV": 2.89, "least_direct_gap_with_spin_orbit_eV": 2.93}, "structure": {"cell": {"a": 12.871, "b": 3.852, "c": 6.7, "beta": 100.14}, "sites": [["Pa", "4i", 0.1276, 0, 0.3926], ["Pa", "4i", 0.3617, 0, 0.1385], ["N", "4i", 0.0662, 0, 0.6887], ["N", "4i", 0.1874, 0, 0.0765], ["N", "4i", 0.3152, 0, 0.4538], ["F", "4i", 0.4445, 0, 0.8249]], "relaxed_in": "r²SCAN", "starting_structure": "a guess, made by putting other elements into another crystal's structure, and relaxing or resizing it with learned potentials"}, "ground_state": {"method": "r²SCAN", "program": "dft", "energy_above_hull_meV_per_atom": 0, "band_gap_eV": 2.04, "band_gap_with_spin_orbit_eV": 1.95, "magnetic_order": "none"}, "run_times": {"this_property": ["HSE06 single point with band energies, 2 runs (12 atoms): 45 s (30 k-points, bands at 4 k-points) and 1.9 min (72 k-points, bands at 7 k-points) on 16 vCPUs (AMD EPYC).", "HSE06+SOC single point with band energies (12 atoms, 30 k-points, bands at 4 k-points): 3.8 min on 16 vCPUs (AMD EPYC).", "Together these used 1.7 vCPU-hours."]}}